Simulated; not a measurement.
{"formula": "Y2IrZnC", "space_group": "P4/mmm", "property": "plasma frequency and Fermi velocity", "method": {"name": "r²SCAN", "program": "The DFT code and BoltzTraP2 26.3.1", "known_error": "In our tests on 28 metals, its plasma frequencies missed the measured ones by 13% in the median and were mostly too high, most of all in the magnets Fe and FeSn, at 1.7 and 2.6 times the measured."}, "notes": ["BoltzTraP2 interpolated the bands from 504 irreducible k-points. The sums over the Fermi surface are at 300 K, without spin–orbit coupling. The plasma frequency is Drude's, unscreened. All electrons are taken to have one mean free path λ, which isn't calculated. Correlations that make electrons heavier are left out."], "values": {"plasma_frequency_eV": 4.03, "rms_fermi_velocity_1e5_m_per_s": 4.66, "resistivity_times_mean_free_path_1e-16_ohm_m2": 16.0, "lowest_plasma_frequency_eV": 3.88, "highest_plasma_frequency_eV": 4.32, "resistivity_times_mean_free_path_along_best_axis_1e-16_ohm_m2": 13.9, "resistivity_times_mean_free_path_along_worst_axis_1e-16_ohm_m2": 17.3}, "structure": {"cell": {"a": 4.99, "c": 3.84}, "sites": [["Y", "2e", 0, 0.5, 0.5], ["Ir", "1a", 0, 0, 0], ["Zn", "1c", 0.5, 0.5, 0], ["C", "1b", 0, 0, 0.5]], "relaxed_in": "r²SCAN", "starting_structure": "a calculated one from the Alexandria database"}, "ground_state": {"method": "r²SCAN", "program": "dft", "energy_above_hull_meV_per_atom": 63, "magnetic_order": "none"}, "notes_on_the_results": {"notes": ["The plasma frequency is 3.88 eV in the ab plane and 4.32 along c, with a root mean square of 4.03. On their own k-mesh, these sums have 0.55 states per eV and atom at the Fermi level.", "The resistivity times λ is 17.3 × 10⁻¹⁶ Ω m² in the ab plane and 13.9 along c, with a harmonic mean of 16.0."]}, "run_times": {"this_property": ["r²SCAN single point with band energies, 4 runs (5 atoms, 448 k-points): from 9 s (bands at 90 k-points) to 15 s (bands at 320 k-points) on 4 vCPUs (AMD EPYC), summing to 47 s.", "r²SCAN single point with band energies (5 atoms, 448 k-points, bands at 504 k-points): 7 s on 16 vCPUs (AMD EPYC).", "BoltzTraP2, band interpolation and Boltzmann transport, 3 runs (5 atoms, 4 bands): from 5 s (90 irreducible k-points) to 5 s (504 irreducible k-points) on 4 vCPUs (AMD EPYC), summing to 15 s.", "Together these used 6.0 vCPU-minutes."]}}